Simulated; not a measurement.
{"formula": "Ti2MnRh2CuAl2", "space_group": "P-4m2", "property": "magnetic ground state among collinear orders", "method": {"name": "r²SCAN", "program": "dft", "known_error": "On metals of V to Ni other than oxides and halides in our tests, it told rightly whether a magnet has a net moment or is an antiferromagnet in 82 of 96, made strong magnets' net moments 14% too large on average, and gave moments to 13 of 22 that have no magnetic order. Its competing phases and elements may have used any of our builds. Put on one zero, their energies agreed within 0.13 meV per atom in nine of ten, but about one magnetic run in fifty ended in another state."}, "structure": {"cell": {"a": 4.218, "c": 6.058}, "sites": [["Ti", "2g", 0, 0.5, 0.2383], ["Mn", "1a", 0, 0, 0], ["Rh", "1b", 0.5, 0.5, 0], ["Rh", "1d", 0, 0, 0.5], ["Cu", "1c", 0.5, 0.5, 0.5], ["Al", "2g", 0, 0.5, 0.7526]], "relaxed_in": "r²SCAN", "starting_structure": "a calculated one from the Open Quantum Materials Database"}, "values": {"magnetic_order": "none", "kind_of_order_is_decided_in_this_method": true, "net_moment_μB_per_formula_unit": 0.0}, "ground_state": {"method": "r²SCAN", "program": "dft", "energy_above_hull_meV_per_atom": 0}, "notes_on_the_results": {"notes": ["This is the lowest state found from six collinear starts. With the two compared states relaxed and with the full k-points, this state lies 177 meV per Mn below parallel spins. Of the final runs with clear moments, the lowest is antiferromagnetic, with moments of up to 3.2 μB, and lies 159 meV per Mn above the ground state."]}}